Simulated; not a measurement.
{"formula": "Y6NiBr10", "space_group": "P-1", "property": "band gap under pressure", "method": {"name": "r²SCAN+rVV10, from cells of slightly less and more volume with the shape and atoms relaxed, at 0 K", "program": "dft", "known_error": "In our tests of r²SCAN on nine mostly stiff crystals without moments, the gap's dE/d ln V was on average 1.0 eV from the measured one and its dE/dP 7 meV per GPa, though a soft crystal's error per GPa can be many times that."}, "caution": "The crystal's structure or ground state is in some doubt; see the notes after the results.", "structure": {"cell": {"a": 7.186, "b": 8.978, "c": 8.983, "alpha": 108.51, "beta": 97.21, "gamma": 105.97}, "sites": [["Y", "2i", 0.0253, 0.6999, 0.9053], ["Y", "2i", 0.1215, 0.0418, 0.7513], ["Y", "2i", 0.3638, 0.1378, 0.1791], ["Ni", "1a", 0, 0, 0], ["Br", "2i", 0.0887, 0.3715, 0.8194], ["Br", "2i", 0.2064, 0.7315, 0.6402], ["Br", "2i", 0.2662, 0.0862, 0.4654], ["Br", "2i", 0.3684, 0.4676, 0.2777], ["Br", "2i", 0.4493, 0.8165, 0.0892]], "relaxed_in": "r²SCAN+rVV10", "starting_structure": "a calculated one from the Materials Project"}, "values": {"gap_slope_with_pressure_meV_per_GPa": -91.1, "gap_slope_with_log_volume_eV": 2.07, "least_direct_gap_slope_with_log_volume_eV": 2.14, "hydrostatic_bulk_modulus_GPa": 22.8}, "ground_state": {"method": "r²SCAN+rVV10", "program": "dft", "energy_above_hull_meV_per_atom": 0, "band_gap_eV": 0.56, "magnetic_order": "none"}, "notes_on_the_results": {"notes": ["With 2% less and more volume (steps of 0.02 in ln V), and the shape and atoms relaxed, the pressure changes by +0.49 and −0.42 GPa, which is a bulk modulus of 22.8 GPa. Each 1% of volume changes a by 0.28%, b by 0.24% and c by 0.30%, and the angles too.", "The r²SCAN+rVV10 gap changes by −41 meV when squeezed and by +42 meV when stretched, so dE/d ln V is 2.07 eV and dE/dP is −91.1 meV per GPa.", "The least direct gap changes by −43 meV when squeezed and by +42 meV when stretched, so its dE/d ln V is 2.14 eV and its dE/dP is −93.8 meV per GPa.", "The remaining notes are on the crystal's structure and ground state.", "At its size, the gap in r²SCAN+rVV10 is typically 20 to 40% too narrow, by our tests, and can be under half the real one."]}, "run_times": {"this_property": ["r²SCAN+rVV10 relaxation in a fixed cell, 9 runs (17 atoms, 96 k-points): from 21 s (1 step) to 64 s (5 steps) on 16 vCPUs (AMD EPYC), summing to 7.1 min.", "r²SCAN+rVV10 single point with band energies, 3 runs (17 atoms, 48 k-points): from 18 s to 19 s (both of those: bands at 62 k-points) on 16 vCPUs (AMD EPYC), summing to 55 s.", "Together these used 2.1 vCPU-hours."]}}